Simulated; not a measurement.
{"formula": "YScAuIn", "space_group": "F-43m", "property": "optical response and colour of a metal", "method": {"name": "r²SCAN", "program": "dft", "known_error": "In our tests on 21 metals, its reflectance near 633 nm missed the measured one by 4 percentage points in the median, but by 19 to 28 in copper, TiN and AuAl₂, and in an earlier test by 38 in VN."}, "notes": ["The spectrum is that of independent particles, without local fields or spin–orbit coupling. The free electrons' damping isn't calculated, but taken as 0.1 eV. The transitions between bands are smeared by 0.1 eV, and their lifetimes, which would smooth peaks and dips, are left out.", "A reflectance is a flat surface's at normal incidence, and the colour is that of its mirror reflection in daylight. They and ε are means over polarisations. The film is free-standing and has that mean ε, and the sunlight is AM1.5G. The sphere is far smaller than the wavelength, and a value for a range is a mean over photon energy. The dip is the lowest clear local minimum from 390 to 750 nm, and its place is only rough.", "r²SCAN puts the filled d bands of Au too high, so any transitions from them begin too low, in a true metal by some tenths of an eV.", "The lowest plasmon is taken as the first energy at which ε₁ rises through zero with an ε₂ under 2, or under 5 if that zero is sharp. The strongest peak of energy loss can lie far higher. Over 8 eV ε₁ often grazes zero, so the plasmon can be many eV wide, and another zero could have counted. Its energy hasn't been tested against measurement."], "values": {"unscreened_plasma_energy_of_free_electrons_eV": 3.9, "lowest_plasmon_eV": 12.07, "interband_onset_eV": null, "reflectance_percent": {"450 nm": 44, "550 nm": 42, "633 nm": 43, "650 nm": 44}, "permittivity_at_633_nm": {"ε1": 2.6, "ε2": 13}, "dip_in_reflectance": {"wavelength_nm": 600, "reflectance_percent": 42}, "interband_ε2": {"0.5 eV": 52, "0.75 eV": 17, "1 eV": 16, "1.25 eV": 16, "1.5 eV": 16, "2 eV": 12, "3 eV": 14, "5 eV": 9.4}, "colour_CIELAB": {"L*": 71, "a*": 1, "b*": -2, "C*": 2}, "sunlight_absorbed_by_an_opaque_piece_percent": 49, "daylight_through_a_10_nm_film_percent": 33, "absorption_of_a_small_sphere_in_water_um2_per_um3": {"400 to 700 nm": 16, "700 to 1350 nm": 8.3}, "mean_interband_ε2_from_800_to_2500_nm": 19}, "structure": {"cell": {"a": 7.165}, "sites": [["Y", "4a", 0, 0, 0], ["Sc", "4b", 0.5, 0.5, 0.5], ["Au", "4c", 0.25, 0.25, 0.25], ["In", "4d", 0.75, 0.75, 0.75]], "relaxed_in": "r²SCAN", "starting_structure": "a calculated one from the Alexandria database"}, "ground_state": {"method": "r²SCAN", "program": "dft", "energy_above_hull_meV_per_atom": 88, "magnetic_order": "none"}, "notes_on_the_results": {"notes": ["The mean ε₁ first rises through zero at 1.21 eV, but with an ε₂ of 17 that is too damped to count as a plasmon. The lowest zero that is sharp, or has little loss, is the plasmon at 12.07 eV.", "Up to 8 eV, the mean ε₂ of the transitions between bands has a local peak of 9.8 at 5.0 eV. It is already over 1 at 0.3 eV, the lowest energy that is looked at, so no onset is given. A clear window, in which it stays under 1 just above the plasmon, is looked for only where the plasmon lies under 5 eV.", "Between 0.5 and 5 eV, a small sphere of it in water absorbs with its most prominent peak at 4.20 eV, where its cross-section for each volume is 50 μm² per μm³ and ε is −0.41 + 7.7i. The sphere's plasmon needs ε₁ near −3.5 and a small ε₂."]}, "run_times": {"this_property": ["r²SCAN single point with independent-particle optics (4 atoms, 9×9×9 k-mesh, 65 bands, k·p interpolation between the k-points): 31 s on 4 vCPUs (Intel Xeon)."]}}